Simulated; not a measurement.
{"formula": "Sc2In4O9", "space_group": "P-3c1", "property": "large polarons", "method": {"name": "r²SCAN, by Fröhlich's model and Feynman's solution of it, from the band masses, the Born charges and the vibrations at Γ", "program": "dft", "known_error": "In our tests on six simple semiconductors and halides, the electrons' coupling lay within 20% of the value that follows from measurements in five (listed by Devreese, arXiv:cond-mat/0004497) and was half of it in CuCl (whose measured phonon we took from memory), and holes, edges of d or f bands and compounds of Pb, Bi or Po weren't tested."}, "notes": ["Spin–orbit coupling is left out. Where an edge is made of the levels of In, other than s levels, it can change that carrier's mass severalfold, and the other values change with the mass.", "Masses are in electron masses, at the polar phonons' energy from each band edge, and α is the Fröhlich coupling. The model leaves out short-range forces, which can trap a carrier whatever its α.", "Here k is in the reciprocal vectors of the cell that is given.", "The remaining notes are on the crystal's structure and ground state.", "The gap in r²SCAN is typically 20 to 30% too narrow, by our tests."], "values": {"electron_frohlich_coupling": 1.24, "electron_polaron_binding_meV": 94, "electron_polaron_mass_m_e": 0.41, "hole_frohlich_coupling": 2.73, "hole_polaron_binding_meV": 211, "hole_polaron_mass_m_e": 2.7, "mean_longitudinal_polar_phonon_meV": 74}, "structure": {"cell": {"a": 5.441, "c": 14.524}, "sites": [["Sc", "4c", 0, 0, 0.1448], ["In", "4d", "1/3", "2/3", 0.0233], ["In", "4d", "1/3", "2/3", 0.3096], ["O", "6f", 0.2903, 0, 0.25], ["O", "12g", 0.0359, 0.3604, 0.9161]], "relaxed_in": "r²SCAN", "starting_structure": "a calculated one from the Alexandria database"}, "ground_state": {"method": "r²SCAN", "program": "dft", "energy_above_hull_meV_per_atom": 41, "magnetic_order": "none"}, "notes_on_the_results": {"notes": ["ε∞ is 4.33 and ε₀ is 14.2, and 1/ε∞ − 1/ε₀, as a mean over directions, is 0.160. The longitudinal polar modes that screen most lie between 54 and 81 meV.", "Electrons, at Γ: the conductivity mass is 0.33, and α uses ⟨√m⟩² = 0.33. Summed over the polar modes, α is 1.24, and with a mean phonon of 74 meV the length √(ħ/2mω) is 12.5 Å. The polaron is bound by 94.1 meV, and its mass is 0.41.", "Holes, at K: the conductivity mass is 1.6, and α uses ⟨√m⟩² = 1.6. Summed over the polar modes, α is 2.73, and with a mean phonon of 74 meV the length √(ħ/2mω) is 5.7 Å. That is only a few atomic spacings, so the model's values are rough, and the carrier may well trap itself and hop. The polaron is bound by 211 meV, and its mass is 2.7. Another valley at a point near k = (0.16, 0.16, 0), 0.10 eV further from the gap, is left out."]}, "run_times": {"this_property": ["r²SCAN DFPT Γ-point phonons, permittivity and Born charges with their ground state (30 atoms, 36 k-points, further k-points of its own for the field's response): 2.0 min on 16 vCPUs (Intel Xeon).", "r²SCAN single point with band energies, 5 runs (30 atoms, 36 k-points): from 8 s (bands at 17 k-points) to 25 s (bands at 70 k-points) on 16 vCPUs (AMD EPYC), summing to 70 s.", "Together these used 51 vCPU-minutes."]}}